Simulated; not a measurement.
{"formula": "Zn2P2O7", "space_group": "C2/m", "property": "vacancy", "of": {"defect": "O vacancy", "site": ["O", "2c", 0, 0, 0.5], "charge": 0}, "method": {"name": "r²SCAN supercell, relaxed in a fixed cell", "program": "dft", "known_error": "In 25 pure metals the vacancy's energy was 0.3 eV from the measured one on average and up to 1.1 eV off, and O's in twelve oxides 0.8 eV and up to 1.9; no alloy or metallic compound was checked, and of magnetic compounds only two oxides, whose O vacancies were 0.3 and 0.9 eV too high."}, "notes": ["It is in a supercell of 99 atoms that repeats every 10.6 Å.", "In the compound the chemical potential of O is at most its element's, and wherever it is lower, the vacancy costs less by as much.", "Only the neutral defect was calculated, though in a crystal with a gap a charged one may cost less.", "An element's sites are numbered in the order in which the structure lists them.", "The remaining notes are on the crystal's structure and ground state.", "A real form can lie above another if it is made at high pressure or temperature. DFT can also misrank two forms, as r²SCAN puts rutile above anatase, and hcp Co above bcc.", "The gap in r²SCAN is typically 20 to 30% too narrow, by our tests."], "values": {"formation_energy_with_its_atom_put_in_its_element_eV": 3.93, "the_same_with_no_atom_moved_eV": 5.46, "element_as": "O₂ molecules", "change_of_net_moment_muB": 0.0}, "structure": {"cell": {"a": 6.564, "b": 8.264, "c": 4.512, "beta": 104.86}, "sites": [["Zn", "4g", 0, 0.3094, 0], ["P", "4i", 0.2157, 0, 0.4071], ["O", "2c", 0, 0, 0.5], ["O", "4i", 0.382, 0, 0.7136], ["O", "8j", 0.2224, 0.153, 0.222]], "relaxed_in": "r²SCAN", "starting_structure": "a calculated one from the Materials Project"}, "ground_state": {"method": "r²SCAN", "program": "dft", "energy_above_hull_meV_per_atom": 10, "magnetic_order": "none"}, "notes_on_the_results": {"notes": ["Of the sites that DFT relaxed, the cheapest is O1.", "Relaxing moves the nearest atoms: 2 P by 0.43 Å inwards. The distances that shorten by 0.4 Å or more, to under 3.6 Å, are 1 P–P from 3.15 to 2.28 Å, 6 O–P from 3.87 to 3.13 Å and 6 O–O from 4.27 to 3.58 Å.", "The crystal's gap in r²SCAN is 4.56 eV, and the vacancy leaves no level deep in it, and no free electrons or holes. Its filled levels lie up to about 0.1 eV above the valence band, so any electrons that it frees lie there or lower.", "A learned potential (PET-OMat) gave DFT its first guesses, and found no other low minimum by pushing the atoms around this vacancy. From the undistorted crystal, DFT reached the same energy. Also relaxed: O3 from the undistorted crystal, 0.36 eV higher (its largest move is O's 0.58 Å, its shortest new contact is P–Zn at 2.77 Å and its highest filled level lies about 0.4 eV above the valence band); O3 from its first guess, 0.41 eV higher (its largest move is O's 0.57 Å, its shortest new contact is P–Zn at 2.60 Å and its highest filled level lies about 0.4 eV above the valence band); O2 from the undistorted crystal, 0.64 eV higher (its largest move is O's 0.51 Å and its highest filled level lies about 0.8 eV above the valence band); O2 from its first guess, 0.67 eV higher.", "The remaining notes are on the crystal's structure and ground state.", "The crystal lies 10 meV per atom above another structure of this formula, one from the Materials Project in space group Pbcm.", "Another structure of this formula, a measured one (COD 2310787) in space group C2/c, lies 7 meV per atom below the crystal."]}, "run_times": {"this_property": ["The learned potential PET-OMat, relaxations of a supercell with a vacancy (98 atoms, 3 defect positions): 3.8 min on 16 vCPUs (Intel Xeon).", "r²SCAN relaxation in a fixed cell, 7 runs (8 k-points): from 33 s (98 atoms, 10 steps) to 89 s (98 atoms, 14 steps) on 16 vCPUs (AMD EPYC), summing to 7.3 min.", "r²SCAN single point, 17 runs: from 21 s (98 atoms, 8 k-points) to 64 s (98 atoms, 8 k-points, spin-polarised) on 16 vCPUs (AMD EPYC), summing to 11 min.", "r²SCAN single point, 2 runs (11 atoms): 11 s (72 k-points) and 18 s (162 k-points) on 4 vCPUs (AMD EPYC).", "Together these used 5.8 vCPU-hours.", "Its runs, timed or not, include those on the perfect crystal, but not any shared ones behind its element's energy."]}}